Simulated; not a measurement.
{"material": "Na on Cd₂SeTe(001)", "family": "semiconductors under one contact", "design": {"semiconductor": "Cd2SeTe", "face": "(001)", "contact": "Na"}, "name": "Na on Cd₂SeTe(001)", "semiconductor": "Cd2SeTe", "semiconductor_face": "(001)", "contact": "Na", "contact_structure": "bcc", "contact_space_group": "Im-3m", "spin": "none, so any magnetic order is left out", "terminating_element": null, "segregated_element": null, "method": "Periodic cells of alternating semiconductor and contact, each with two interfaces and its own orientation of the contact, which takes the strain. The learned potential PET-MAD chose each cell's endings and arrangement. Our DFT code then relaxed all but the semiconductor's middle in r²SCAN (PAW, 480 eV). A barrier joins r²SCAN's Fermi level to the bulk's HSE06 band edges through the electrostatic potential in that middle, with spin–orbit coupling in the valence edge. It and the interface energy are means of the cell's two interfaces. The interface energy is against the bulk semiconductor and the strained contact, whose strain energy is the learned potential's, at the chemical potentials given, which are in the middle of any range that is left free, and against the pure element for any added atoms. That with no reservoir has each cell at the potentials that favour it least, of those that the two crystals allow with the difference between the two mixed elements held as given. A relaxation has settled once its forces are under 0.12 eV/Å and the next step promises under 0.03 eV, or once they are under 0.35 eV/Å and two steps have gained under 0.03 eV.", "check_against_measurements": {"summary": "The calculated electron barriers were compared with 84 published values, for cleanly laid metals and a few silicides on 16 semiconductors, and their difference between two semiconductors under one contact was 0.42 eV off (root mean square), or 0.38 eV without two partly finished cases. Diamond, SiC, GaN and ZnO were then set aside, as their barriers had been 0.6 to 1.2 eV off in separate checks of changing the contact, and on the other eleven it was 0.30 eV off, against 0.58 eV for predicting none, with barriers that were 0.16 eV too low on average, and nearly 0.4 eV on ZnS, ZnTe and CdTe. The difference between two contacts on one III–V crystal was worse than predicting none, and so was that between two nitrides or other such compounds on Si or Ge. On Ge, counting a later comparison, six of the seven contacts that were calculated under 0.35 eV measure 0.49 to 0.60. The ordered alloys, InAs, GaSb, AlSb, AlP, BP, BAs, BeTe, CdSe, the polar faces of CdS, compound contacts on any of these but Si and Ge, hole barriers, interface energies and the effect of changing the face are unchecked.", "properties": {"electron barrier": {"bar": "missed, with an error in a change of 0.42 eV, against a bar of 0.40 and 1.50 for predicting no change, once two partly finished cases are counted", "least_change_taken_as_resolved": "0.45 eV"}}, "failed": {"a barrier's change between two contacts on one III–V crystal": "an error in a change of 0.22 eV, against a bar of 0.40 and 0.17 for predicting no change", "a barrier's change between two nitrides or other such compounds on Si or Ge": "an error in a change of 0.36 eV, against a bar of 0.40 and 0.26 for predicting no change"}}, "notes": ["every interface is clean and at 0 K; the search lets the outer 3 to 4 Å of each crystal mix, which for a reactive metal can take up most or all of the contact, as that may be only 11 Å thick", "the search is short and can miss the lowest arrangement, and the barriers have no image lowering or band bending", "the k-mesh is shifted to leave out the zone's centre, so states at a band's very edge aren't sampled; a negative barrier means that the Fermi level lies in the band, and its size is rough", "VASP supplied the band edges' small steps from the k-mesh to the true extrema, and the spin–orbit shift", "the two mixed elements' chemical potentials differ as the energies of formation of CdSe and CdTe do, or as nearly as the contact allows", "Cd₂SeTe is an ordered crystal, which stands for the alloy with equal parts", "a parent compound's calculated gap is 0.2 to 0.4 eV too narrow, so this crystal's is probably narrower than the real alloy's"], "caution": "Some of these results are doubtful; see the notes after them.", "electron_barrier_eV": -0.4, "hole_barrier_eV": 1.5, "hse06_band_gap_eV": 1.1, "interface_energy_J_per_m2": -2.76, "interface_energy_with_no_reservoir_J_per_m2": -2.28, "values_are": "means over the cells", "cells_without_a_result": 0, "barrier_standard_error_eV": 0.07, "barrier_standard_error_is": "from the difference between a cell's two interfaces", "chemical_potentials_against_the_elements_eV": {"Cd": -0.55, "Se": -0.95, "Te": -0.55, "Na": 0.0}, "cells": [{"contact_face": "(100)", "contact_strains_percent": [-4.7, -4.7], "area_angstrom2": 81.0, "formula": "Cd36Na31Se21Te22", "electron_barrier_eV": -0.24, "hole_barrier_eV": 1.33, "interface_energy_J_per_m2": -3.02, "depth_of_the_deepest_atom_whose_bonding_differs_from_the_bulks_angstrom": 4.8, "k_mesh": [4, 4, 1], "largest_force_eV_per_angstrom": 0.105, "relaxation_settled": true, "thickest_mixed_layer_angstrom": 10.4, "contact_atoms": 31, "contact_atoms_over_3.6_angstrom_from_the_semiconductors": 0, "structure_from_the_learned_potential": {"lattice_angstrom": [[9.0, 0.0, 0.0], [0.0, 9.002, 0.0], [0.535, 2.099, 41.104]], "species": ["Te", "Se", "Se", "Se", "Na", "Na", "Na", "Na", "Na", "Cd", "Te", "Te", "Se", "Cd", "Na", "Na", "Na", "Na", "Na", "Cd", "Te", "Te", "Cd", "Cd", "Cd", "Na", "Cd", "Cd", "Se", "Se", "Se", "Se", "Cd", "Cd", "Cd", "Cd", "Te", "Te", "Te", "Te", "Cd", "Cd", "Cd", "Cd", "Se", "Se", "Se", "Se", "Cd", "Cd", "Cd", "Cd", "Te", "Te", "Te", "Te", "Cd", "Cd", "Cd", "Cd", "Se", "Se", "Se", "Se", "Cd", "Cd", "Cd", "Cd", "Te", "Te", "Te", "Te", "Cd", "Cd", "Cd", "Cd", "Na", "Na", "Se", "Se", "Cd", "Se", "Cd", "Na", "Na", "Cd", "Se", "Na", "Se", "Cd", "Te", "Na", "Na", "Na", "Na", "Na", "Te", "Te", "Te", "Na", "Na", "Na", "Na", "Na", "Te", "Na", "Na", "Na", "Na", "Na"], "cartesian_positions_angstrom": [[7.228, 6.125, -19.696], [3.183, 4.376, -17.919], [5.36, 0.628, -18.05], [0.559, 8.496, -16.34], [7.13, 6.638, -16.708], [1.604, 2.31, -16.715], [1.629, 5.786, -15.994], [3.535, 8.842, -15.937], [4.787, 3.465, -15.822], [7.172, 0.841, -16.088], [8.005, 3.674, -15.661], [4.377, 6.304, -14.213], [3.238, 1.886, -13.992], [6.158, 8.632, -13.762], [0.356, 1.32, -13.906], [2.366, 4.296, -12.731], [7.307, 5.219, -13.103], [2.709, 8.527, -12.509], [5.49, 2.197, -12.294], [5.501, 7.218, -11.291], [0.219, 6.797, -11.203], [0.261, 2.386, -10.965], [5.273, 4.606, -10.094], [3.074, 2.621, -10.039], [4.774, 0.414, -9.609], [2.86, 6.676, -9.567], [9.0, 0.033, -9.343], [8.956, 4.656, -9.224], [6.785, 9.027, -7.854], [6.742, 4.51, -7.811], [2.306, -0.028, -7.885], [2.28, 4.482, -7.871], [6.75, 6.751, -6.324], [6.75, 2.25, -6.324], [2.25, 6.751, -6.324], [2.25, 2.25, -6.324], [0.0, 6.751, -4.631], [0.0, 2.25, -4.631], [4.5, 6.751, -4.631], [4.5, 2.25, -4.631], [0.0, 0.0, -2.94], [0.0, 4.501, -2.94], [4.5, 0.0, -2.94], [4.5, 4.501, -2.94], [6.75, 9.002, -1.47], [6.75, 4.501, -1.47], [2.25, 0.0, -1.47], [2.25, 4.501, -1.47], [6.75, 6.751, 0.0], [6.75, 2.25, 0.0], [2.25, 6.751, 0.0], [2.25, 2.25, 0.0], [0.0, 6.751, 1.693], [0.0, 2.25, 1.693], [4.5, 6.751, 1.693], [4.5, 2.25, 1.693], [0.0, 0.0, 3.384], [0.0, 4.501, 3.384], [4.5, 0.0, 3.384], [4.5, 4.501, 3.384], [6.75, 9.002, 4.854], [6.75, 4.501, 4.854], [2.25, 0.0, 4.854], [2.25, 4.501, 4.854], [6.75, 6.751, 6.324], [6.75, 2.25, 6.324], [2.25, 6.751, 6.324], [2.25, 2.25, 6.324], [0.003, 6.89, 8.112], [-0.056, 2.154, 8.149], [4.513, 6.788, 8.038], [4.543, 2.204, 8.149], [5.456, -0.027, 9.64], [8.928, 4.536, 9.642], [4.741, 4.544, 9.741], [8.225, -0.049, 10.147], [2.196, 1.886, 10.107], [2.347, 7.187, 10.201], [2.349, 4.484, 11.2], [6.871, 4.848, 11.379], [6.099, 7.413, 11.873], [1.12, 0.075, 12.026], [1.154, 3.008, 13.379], [4.578, 4.334, 13.13], [9.94, 6.341, 13.108], [7.635, 3.696, 14.001], [4.714, 7.092, 14.072], [3.747, 9.495, 13.151], [3.128, 2.411, 15.152], [5.763, 3.11, 15.888], [0.673, 6.486, 16.16], [0.075, 0.358, 14.958], [6.678, 6.763, 16.083], [3.333, 5.228, 15.801], [8.288, 4.046, 17.714], [3.894, -0.105, 16.49], [5.192, 4.762, 18.321], [6.914, 0.828, 17.182], [0.817, 4.018, 20.386], [2.404, 6.1, 18.758], [6.975, 2.089, 20.302], [2.797, 2.64, 18.294], [0.166, -0.515, 18.657], [5.73, 7.66, 19.298], [3.017, 8.966, 19.618], [1.428, -2.147, 21.683], [7.329, 5.266, 22.263], [3.94, 4.248, 21.43], [1.036, 1.349, 21.856], [4.817, -0.091, 22.233]]}, "structure_relaxed_in_r2scan": {"lattice_angstrom": [[9.0, 0.0, 0.0], [0.0, 9.002, 0.0], [0.439, 2.042, 41.091]], "species": ["Te", "Se", "Se", "Se", "Na", "Na", "Na", "Na", "Na", "Cd", "Te", "Te", "Se", "Cd", "Na", "Na", "Na", "Na", "Na", "Cd", "Te", "Te", "Cd", "Cd", "Cd", "Na", "Cd", "Cd", "Se", "Se", "Se", "Se", "Cd", "Cd", "Cd", "Cd", "Te", "Te", "Te", "Te", "Cd", "Cd", "Cd", "Cd", "Se", "Se", "Se", "Se", "Cd", "Cd", "Cd", "Cd", "Te", "Te", "Te", "Te", "Cd", "Cd", "Cd", "Cd", "Se", "Se", "Se", "Se", "Cd", "Cd", "Cd", "Cd", "Te", "Te", "Te", "Te", "Cd", "Cd", "Cd", "Cd", "Na", "Na", "Se", "Se", "Cd", "Se", "Cd", "Na", "Na", "Cd", "Se", "Na", "Se", "Cd", "Te", "Na", "Na", "Na", "Na", "Na", "Te", "Te", "Te", "Na", "Na", "Na", "Na", "Na", "Te", "Na", "Na", "Na", "Na", "Na"], "cartesian_positions_angstrom": [[7.235, 6.144, -19.681], [3.147, 4.308, -17.867], [5.38, 0.637, -17.988], [0.629, 8.555, -16.34], [7.139, 6.714, -16.705], [1.236, 2.271, -17.28], [1.636, 5.823, -16.054], [3.551, 8.994, -15.861], [4.756, 3.442, -15.751], [7.149, 0.828, -15.962], [8.001, 3.696, -15.613], [4.34, 6.319, -14.317], [3.448, 1.897, -13.617], [6.214, 8.511, -13.647], [0.529, 1.412, -13.986], [2.368, 4.513, -12.735], [7.211, 5.29, -13.142], [2.756, 8.335, -12.521], [6.087, 2.026, -12.07], [5.488, 7.121, -11.126], [0.184, 6.739, -11.151], [0.238, 2.343, -10.976], [4.835, 4.482, -9.852], [3.28, 2.253, -10.839], [4.621, 0.286, -9.446], [2.732, 6.736, -9.524], [8.975, 0.02, -9.34], [9.036, 4.571, -9.177], [6.769, 9.019, -7.827], [6.747, 4.498, -7.841], [2.229, -0.02, -7.803], [2.36, 4.518, -7.827], [6.75, 6.751, -6.324], [6.75, 2.25, -6.324], [2.25, 6.751, -6.324], [2.25, 2.25, -6.324], [0.0, 6.751, -4.631], [0.0, 2.25, -4.631], [4.5, 6.751, -4.631], [4.5, 2.25, -4.631], [0.0, 0.0, -2.94], [0.0, 4.501, -2.94], [4.5, 0.0, -2.94], [4.5, 4.501, -2.94], [6.75, 9.002, -1.47], [6.75, 4.501, -1.47], [2.25, 0.0, -1.47], [2.25, 4.501, -1.47], [6.75, 6.751, 0.0], [6.75, 2.25, 0.0], [2.25, 6.751, 0.0], [2.25, 2.25, 0.0], [0.0, 6.751, 1.693], [0.0, 2.25, 1.693], [4.5, 6.751, 1.693], [4.5, 2.25, 1.693], [0.0, 0.0, 3.384], [0.0, 4.501, 3.384], [4.5, 0.0, 3.384], [4.5, 4.501, 3.384], [6.75, 9.002, 4.854], [6.75, 4.501, 4.854], [2.25, 0.0, 4.854], [2.25, 4.501, 4.854], [6.75, 6.751, 6.324], [6.75, 2.25, 6.324], [2.25, 6.751, 6.324], [2.25, 2.25, 6.324], [0.012, 7.024, 8.056], [-0.017, 2.317, 8.056], [4.525, 6.848, 7.963], [4.524, 2.163, 8.105], [5.373, 0.028, 9.866], [8.846, 4.689, 9.617], [4.602, 4.562, 9.609], [8.054, 0.226, 10.134], [2.178, 1.89, 10.11], [2.323, 7.361, 10.181], [2.248, 4.559, 11.146], [6.688, 4.862, 11.304], [5.31, 7.186, 11.84], [0.989, 0.187, 12.071], [0.998, 2.891, 13.199], [4.43, 4.206, 13.127], [10.438, 6.492, 13.315], [7.556, 3.764, 13.961], [4.277, 6.915, 14.279], [3.648, 9.428, 13.136], [2.985, 2.289, 15.182], [5.663, 3.009, 15.812], [0.51, 6.44, 16.264], [0.052, 0.39, 14.984], [6.515, 6.611, 15.949], [3.105, 4.998, 15.93], [8.198, 4.019, 17.742], [3.744, -0.208, 16.511], [5.133, 4.682, 18.39], [6.793, 0.761, 17.154], [0.765, 3.984, 20.495], [2.334, 6.046, 18.769], [6.824, 2.052, 20.29], [2.812, 2.57, 18.35], [0.09, -0.508, 18.631], [5.69, 7.598, 19.246], [2.956, 8.903, 19.68], [1.393, -2.11, 21.625], [7.275, 5.212, 22.29], [3.97, 4.23, 21.391], [0.982, 1.279, 21.851], [4.735, -0.194, 22.306]]}}, {"contact_face": "(310)", "contact_strains_percent": [0.5, -4.7], "area_angstrom2": 81.0, "formula": "Cd35Na28Se20Te23", "electron_barrier_eV": -0.38, "hole_barrier_eV": 1.48, "interface_energy_J_per_m2": -2.86, "rough_electron_barriers_at_the_semiconductors_upper_and_lower_faces_from_the_field_in_its_middle_eV": [-0.46, -0.3], "k_mesh": [4, 4, 1], "largest_force_eV_per_angstrom": 0.052, "relaxation_settled": true, "thickest_mixed_layer_angstrom": 8.8, "contact_atoms": 28, "contact_atoms_over_3.6_angstrom_from_the_semiconductors": 0, "structure_from_the_learned_potential": {"lattice_angstrom": [[9.0, 0.0, 0.0], [0.0, 9.002, 0.0], [-2.098, -0.736, 39.664]], "species": ["Te", "Se", "Se", "Se", "Na", "Na", "Na", "Na", "Se", "Cd", "Na", "Cd", "Cd", "Na", "Na", "Na", "Te", "Te", "Te", "Te", "Cd", "Cd", "Cd", "Cd", "Se", "Se", "Se", "Se", "Cd", "Cd", "Cd", "Cd", "Te", "Te", "Te", "Te", "Cd", "Cd", "Cd", "Cd", "Se", "Se", "Se", "Se", "Cd", "Cd", "Cd", "Cd", "Te", "Te", "Te", "Te", "Cd", "Cd", "Cd", "Cd", "Se", "Se", "Se", "Se", "Cd", "Cd", "Cd", "Cd", "Te", "Te", "Te", "Te", "Cd", "Cd", "Cd", "Cd", "Na", "Se", "Se", "Cd", "Se", "Cd", "Cd", "Na", "Na", "Na", "Se", "Na", "Te", "Na", "Cd", "Te", "Te", "Na", "Na", "Te", "Na", "Na", "Na", "Na", "Na", "Na", "Te", "Te", "Na", "Na", "Na", "Na", "Na", "Na"], "cartesian_positions_angstrom": [[0.593, 2.766, -18.677], [2.743, 7.485, -17.924], [5.266, 4.062, -16.362], [7.167, 8.787, -15.955], [9.051, 2.121, -15.774], [1.134, 7.464, -15.724], [4.801, 6.779, -15.556], [5.144, 1.816, -14.636], [2.327, 0.811, -14.5], [9.13, 4.885, -14.29], [-0.316, 8.938, -13.527], [2.436, 5.621, -12.5], [2.227, 2.956, -12.909], [2.428, 8.941, -11.709], [6.705, 4.521, -11.888], [6.652, 0.011, -11.219], [4.605, 6.776, -11.032], [4.534, 2.23, -11.096], [8.991, 6.809, -11.156], [8.899, 2.205, -11.163], [4.462, 4.463, -9.276], [0.029, 4.475, -9.329], [4.447, 9.052, -9.149], [0.043, 9.025, -9.241], [6.761, 9.0, -7.846], [6.763, 4.5, -7.879], [2.227, 0.001, -7.794], [2.23, 4.498, -7.854], [6.75, 6.751, -6.324], [6.75, 2.25, -6.324], [2.25, 6.751, -6.324], [2.25, 2.25, -6.324], [0.0, 6.751, -4.631], [0.0, 2.25, -4.631], [4.5, 6.751, -4.631], [4.5, 2.25, -4.631], [0.0, 0.0, -2.94], [0.0, 4.501, -2.94], [4.5, 0.0, -2.94], [4.5, 4.501, -2.94], [6.75, 9.002, -1.47], [6.75, 4.501, -1.47], [2.25, 0.0, -1.47], [2.25, 4.501, -1.47], [6.75, 6.751, 0.0], [6.75, 2.25, 0.0], [2.25, 6.751, 0.0], [2.25, 2.25, 0.0], [0.0, 6.751, 1.693], [0.0, 2.25, 1.693], [4.5, 6.751, 1.693], [4.5, 2.25, 1.693], [0.0, 0.0, 3.384], [0.0, 4.501, 3.384], [4.5, 0.0, 3.384], [4.5, 4.501, 3.384], [6.75, 9.002, 4.854], [6.75, 4.501, 4.854], [2.25, 0.0, 4.854], [2.25, 4.501, 4.854], [6.75, 6.751, 6.324], [6.75, 2.25, 6.324], [2.25, 6.751, 6.324], [2.25, 2.25, 6.324], [-0.049, 6.649, 8.084], [0.01, 2.267, 8.02], [4.53, 6.723, 8.041], [4.494, 2.476, 8.079], [0.692, 4.422, 9.781], [4.712, 0.099, 9.495], [0.187, -0.008, 9.622], [3.435, 4.696, 9.778], [6.733, 6.45, 10.579], [2.48, 8.633, 10.985], [6.912, 0.418, 11.27], [7.434, 3.181, 11.335], [4.954, 4.7, 12.008], [2.879, 6.521, 12.506], [0.664, 4.635, 12.595], [3.425, 2.224, 11.698], [0.465, -0.071, 13.09], [5.986, 9.337, 14.163], [1.58, 2.4, 13.725], [3.555, 4.229, 14.644], [3.816, 7.408, 15.128], [8.452, 2.642, 15.385], [0.916, 6.228, 14.999], [8.37, 8.377, 16.157], [5.612, 2.735, 16.205], [2.714, 1.173, 16.073], [6.317, 5.886, 16.147], [1.016, 4.43, 17.405], [7.177, 3.789, 18.6], [9.214, 1.394, 18.464], [2.915, 6.884, 17.957], [5.62, 0.08, 17.956], [8.753, 6.734, 18.979], [3.774, 3.505, 18.582], [2.891, 0.653, 19.388], [5.539, 6.083, 19.492], [6.979, 8.028, 21.258], [10.001, 3.967, 21.524], [4.523, 1.43, 21.75], [5.59, 4.515, 22.265], [10.085, 0.604, 22.17], [3.405, 7.278, 21.256]]}, "structure_relaxed_in_r2scan": {"lattice_angstrom": [[9.0, 0.0, 0.0], [0.0, 9.002, 0.0], [-1.632, -0.908, 39.502]], "species": ["Te", "Se", "Se", "Se", "Na", "Na", "Na", "Na", "Se", "Cd", "Na", "Cd", "Cd", "Na", "Na", "Na", "Te", "Te", "Te", "Te", "Cd", "Cd", "Cd", "Cd", "Se", "Se", "Se", "Se", "Cd", "Cd", "Cd", "Cd", "Te", "Te", "Te", "Te", "Cd", "Cd", "Cd", "Cd", "Se", "Se", "Se", "Se", "Cd", "Cd", "Cd", "Cd", "Te", "Te", "Te", "Te", "Cd", "Cd", "Cd", "Cd", "Se", "Se", "Se", "Se", "Cd", "Cd", "Cd", "Cd", "Te", "Te", "Te", "Te", "Cd", "Cd", "Cd", "Cd", "Na", "Se", "Se", "Cd", "Se", "Cd", "Cd", "Na", "Na", "Na", "Se", "Na", "Te", "Na", "Cd", "Te", "Te", "Na", "Na", "Te", "Na", "Na", "Na", "Na", "Na", "Na", "Te", "Te", "Na", "Na", "Na", "Na", "Na", "Na"], "cartesian_positions_angstrom": [[0.065, 2.744, -18.563], [2.206, 7.498, -18.247], [4.99, 4.696, -16.36], [6.612, 9.15, -15.557], [8.674, 2.271, -15.419], [2.778, 7.156, -15.593], [5.891, 6.534, -14.444], [4.733, 2.289, -14.594], [2.159, 0.982, -14.658], [9.175, 5.172, -14.33], [-0.021, 8.227, -14.192], [2.43, 5.923, -12.856], [1.847, 3.144, -13.013], [2.354, 9.018, -11.91], [6.88, 4.363, -11.695], [6.703, 0.141, -11.713], [4.645, 6.766, -11.09], [4.45, 2.292, -11.13], [8.986, 6.774, -11.025], [8.964, 2.149, -10.927], [4.468, 4.499, -9.311], [0.07, 4.487, -9.277], [4.512, 9.068, -9.283], [0.022, 8.949, -9.163], [6.729, 8.996, -7.775], [6.752, 4.498, -7.824], [2.301, -0.007, -7.78], [2.28, 4.506, -7.786], [6.75, 6.751, -6.324], [6.75, 2.25, -6.324], [2.25, 6.751, -6.324], [2.25, 2.25, -6.324], [0.0, 6.751, -4.631], [0.0, 2.25, -4.631], [4.5, 6.751, -4.631], [4.5, 2.25, -4.631], [0.0, 0.0, -2.94], [0.0, 4.501, -2.94], [4.5, 0.0, -2.94], [4.5, 4.501, -2.94], [6.75, 9.002, -1.47], [6.75, 4.501, -1.47], [2.25, 0.0, -1.47], [2.25, 4.501, -1.47], [6.75, 6.751, 0.0], [6.75, 2.25, 0.0], [2.25, 6.751, 0.0], [2.25, 2.25, 0.0], [0.0, 6.751, 1.693], [0.0, 2.25, 1.693], [4.5, 6.751, 1.693], [4.5, 2.25, 1.693], [0.0, 0.0, 3.384], [0.0, 4.501, 3.384], [4.5, 0.0, 3.384], [4.5, 4.501, 3.384], [6.75, 9.002, 4.854], [6.75, 4.501, 4.854], [2.25, 0.0, 4.854], [2.25, 4.501, 4.854], [6.75, 6.751, 6.324], [6.75, 2.25, 6.324], [2.25, 6.751, 6.324], [2.25, 2.25, 6.324], [-0.046, 6.627, 8.068], [0.008, 2.277, 7.986], [4.531, 6.732, 8.028], [4.492, 2.492, 8.058], [0.67, 4.382, 9.845], [4.683, 0.114, 9.5], [0.149, -0.005, 9.583], [3.417, 4.718, 9.796], [6.744, 6.484, 10.643], [2.438, 8.658, 10.961], [6.884, 0.448, 11.238], [7.367, 3.24, 11.337], [4.969, 4.692, 12.003], [2.83, 6.537, 12.515], [0.638, 4.65, 12.663], [3.377, 2.242, 11.699], [0.415, -0.048, 13.081], [5.875, 9.363, 14.174], [1.544, 2.394, 13.725], [3.502, 4.24, 14.675], [3.678, 7.436, 15.144], [8.389, 2.692, 15.364], [0.895, 6.261, 15.078], [8.26, 8.418, 16.04], [5.566, 2.761, 16.239], [2.704, 1.257, 16.158], [6.159, 5.937, 16.226], [0.97, 4.433, 17.353], [7.162, 3.811, 18.691], [9.173, 1.346, 18.457], [2.734, 6.991, 18.204], [5.656, 0.264, 18.289], [8.476, 6.809, 18.758], [3.751, 3.63, 18.659], [2.86, 0.81, 19.455], [5.492, 6.191, 19.424], [6.986, 7.778, 21.74], [10.078, 3.809, 21.374], [4.48, 1.438, 21.89], [6.011, 4.439, 22.146], [9.972, 0.309, 21.952], [3.43, 6.818, 21.641]]}}, {"contact_face": "(100)", "contact_strains_percent": [6.6, 6.6], "area_angstrom2": 40.5, "formula": "Cd18Na14Se13Te11", "electron_barrier_eV": -0.46, "hole_barrier_eV": 1.56, "interface_energy_J_per_m2": -2.57, "rough_electron_barriers_at_the_semiconductors_upper_and_lower_faces_from_the_field_in_its_middle_eV": [-0.37, -0.56], "k_mesh": [4, 4, 1], "largest_force_eV_per_angstrom": 0.093, "relaxation_settled": true, "thickest_mixed_layer_angstrom": 6.8, "contact_atoms": 14, "contact_atoms_over_3.6_angstrom_from_the_semiconductors": 0, "structure_from_the_learned_potential": {"lattice_angstrom": [[4.5, 4.501, 0.0], [-4.5, 4.501, 0.0], [-0.425, 1.933, 43.035]], "species": ["Se", "Se", "Na", "Na", "Se", "Se", "Na", "Cd", "Cd", "Na", "Te", "Te", "Cd", "Cd", "Se", "Se", "Cd", "Cd", "Te", "Te", "Cd", "Cd", "Se", "Se", "Cd", "Cd", "Te", "Te", "Cd", "Cd", "Se", "Se", "Cd", "Cd", "Te", "Te", "Cd", "Cd", "Se", "Se", "Cd", "Cd", "Te", "Te", "Na", "Na", "Na", "Na", "Te", "Se", "Na", "Na", "Na", "Na", "Na", "Na"], "cartesian_positions_angstrom": [[0.078, 2.465, -18.552], [0.057, 6.938, -17.762], [-1.753, 2.491, -16.344], [1.988, 2.536, -16.316], [2.403, 4.791, -14.595], [-2.1, 4.66, -14.502], [0.075, 6.655, -14.667], [0.148, 1.056, -13.63], [-2.163, 3.287, -12.261], [2.099, 4.344, -11.819], [-0.088, 6.777, -11.221], [0.086, 2.209, -11.013], [-0.024, 4.66, -9.229], [0.018, 8.853, -9.242], [2.246, 4.498, -7.876], [-2.251, 4.501, -7.854], [-2.25, 6.751, -6.324], [2.25, 6.751, -6.324], [0.0, 6.751, -4.631], [0.0, 2.25, -4.631], [0.0, 0.0, -2.94], [0.0, 4.501, -2.94], [2.25, 4.501, -1.47], [-2.25, 4.501, -1.47], [-2.25, 6.751, 0.0], [2.25, 6.751, 0.0], [0.0, 6.751, 1.693], [0.0, 2.25, 1.693], [0.0, 0.0, 3.384], [0.0, 4.501, 3.384], [2.25, 4.501, 4.854], [-2.25, 4.501, 4.854], [-2.25, 6.751, 6.324], [2.25, 6.751, 6.324], [-0.001, 6.754, 8.051], [-0.0, 2.233, 8.05], [0.056, 4.493, 9.673], [4.435, 4.494, 9.712], [-2.242, 4.489, 11.145], [2.233, 4.489, 11.3], [-2.219, 2.329, 12.613], [-2.218, 6.649, 12.612], [0.006, 6.826, 14.493], [0.007, 2.154, 14.494], [2.073, 4.49, 14.656], [-2.024, 4.486, 15.243], [-0.549, 7.201, 17.444], [-0.541, 1.755, 17.443], [-0.836, 4.481, 18.817], [3.746, 4.48, 19.739], [1.583, 2.338, 19.747], [1.58, 6.612, 19.741], [-0.7, 4.456, 21.811], [3.738, 4.46, 22.549], [1.611, 2.1, 24.654], [1.626, 6.747, 24.671]]}, "structure_relaxed_in_r2scan": {"lattice_angstrom": [[4.5, 4.501, 0.0], [-4.5, 4.501, 0.0], [-0.306, 1.981, 43.089]], "species": ["Se", "Se", "Na", "Na", "Se", "Se", "Na", "Cd", "Cd", "Na", "Te", "Te", "Cd", "Cd", "Se", "Se", "Cd", "Cd", "Te", "Te", "Cd", "Cd", "Se", "Se", "Cd", "Cd", "Te", "Te", "Cd", "Cd", "Se", "Se", "Cd", "Cd", "Te", "Te", "Cd", "Cd", "Se", "Se", "Cd", "Cd", "Te", "Te", "Na", "Na", "Na", "Na", "Te", "Se", "Na", "Na", "Na", "Na", "Na", "Na"], "cartesian_positions_angstrom": [[0.117, 2.454, -18.592], [0.061, 6.909, -17.794], [-1.691, 2.417, -16.435], [1.995, 2.577, -16.388], [2.423, 4.801, -14.576], [-2.016, 4.628, -14.613], [0.116, 6.621, -14.809], [0.216, 0.774, -13.539], [-2.124, 3.303, -12.343], [2.07, 4.35, -11.823], [-0.028, 6.86, -11.194], [0.078, 2.202, -11.027], [-0.062, 4.633, -9.286], [0.002, 8.905, -9.208], [2.226, 4.502, -7.818], [-2.267, 4.508, -7.777], [-2.25, 6.751, -6.324], [2.25, 6.751, -6.324], [0.0, 6.751, -4.631], [0.0, 2.25, -4.631], [0.0, 0.0, -2.94], [0.0, 4.501, -2.94], [2.25, 4.501, -1.47], [-2.25, 4.501, -1.47], [-2.25, 6.751, 0.0], [2.25, 6.751, 0.0], [0.0, 6.751, 1.693], [0.0, 2.25, 1.693], [0.0, 0.0, 3.384], [0.0, 4.501, 3.384], [2.25, 4.501, 4.854], [-2.25, 4.501, 4.854], [-2.25, 6.751, 6.324], [2.25, 6.751, 6.324], [0.001, 6.756, 8.018], [0.001, 2.235, 8.018], [0.074, 4.495, 9.689], [4.436, 4.495, 9.73], [-2.229, 4.492, 11.083], [2.238, 4.492, 11.269], [-2.218, 2.356, 12.628], [-2.218, 6.628, 12.627], [0.019, 6.846, 14.451], [0.021, 2.134, 14.45], [2.055, 4.491, 14.71], [-1.91, 4.486, 15.432], [-0.441, 7.216, 17.483], [-0.433, 1.745, 17.482], [-1.046, 4.478, 18.657], [3.633, 4.478, 19.687], [1.568, 2.309, 19.901], [1.567, 6.631, 19.892], [-0.779, 4.464, 21.827], [3.746, 4.437, 22.532], [1.595, 2.094, 24.594], [1.611, 6.796, 24.491]]}}, {"contact_face": "(110)", "contact_strains_percent": [6.6, 0.5], "area_angstrom2": 81.0, "formula": "Cd35Na27Se21Te22", "electron_barrier_eV": -0.52, "hole_barrier_eV": 1.61, "interface_energy_J_per_m2": -2.58, "rough_electron_barriers_at_the_semiconductors_upper_and_lower_faces_from_the_field_in_its_middle_eV": [-0.77, -0.26], "depth_of_the_deepest_atom_whose_bonding_differs_from_the_bulks_angstrom": 4.6, "k_mesh": [4, 2, 1], "largest_force_eV_per_angstrom": 0.086, "relaxation_settled": true, "thickest_mixed_layer_angstrom": 8.6, "contact_atoms": 27, "contact_atoms_over_3.6_angstrom_from_the_semiconductors": 0, "structure_from_the_learned_potential": {"lattice_angstrom": [[4.5, 4.501, 0.0], [-9.0, 9.002, 0.0], [-2.351, -2.645, 40.657]], "species": ["Se", "Se", "Se", "Cd", "Na", "Na", "Na", "Na", "Na", "Se", "Te", "Na", "Cd", "Se", "Cd", "Na", "Cd", "Na", "Na", "Te", "Te", "Te", "Te", "Cd", "Cd", "Cd", "Cd", "Se", "Se", "Se", "Se", "Cd", "Cd", "Cd", "Cd", "Te", "Te", "Te", "Te", "Cd", "Cd", "Cd", "Cd", "Se", "Se", "Se", "Se", "Cd", "Cd", "Cd", "Cd", "Te", "Te", "Te", "Te", "Cd", "Cd", "Cd", "Cd", "Se", "Se", "Se", "Se", "Cd", "Cd", "Cd", "Cd", "Te", "Te", "Te", "Te", "Cd", "Cd", "Cd", "Cd", "Na", "Na", "Se", "Se", "Se", "Se", "Na", "Na", "Na", "Na", "Cd", "Cd", "Te", "Te", "Cd", "Na", "Na", "Na", "Na", "Na", "Na", "Te", "Te", "Te", "Na", "Na", "Na", "Na", "Na", "Na"], "cartesian_positions_angstrom": [[-0.354, 2.485, -17.647], [-3.996, 5.89, -17.568], [-4.715, 10.953, -17.949], [-1.266, 6.938, -16.825], [2.225, 4.065, -17.545], [-2.212, 10.555, -16.588], [0.307, 1.889, -14.73], [-2.825, 3.208, -16.273], [-4.268, 7.254, -14.991], [-6.862, 8.485, -14.676], [2.062, 4.867, -14.592], [-4.964, 11.375, -14.954], [-0.741, 5.164, -14.492], [-1.96, 8.787, -14.333], [-2.3, 10.884, -12.831], [-2.515, 3.255, -12.7], [-2.102, 6.71, -12.598], [-6.737, 9.392, -11.899], [2.186, 4.441, -11.578], [-4.488, 11.324, -11.1], [-4.519, 6.79, -11.116], [-0.046, 2.241, -11.098], [0.008, 6.692, -10.789], [-4.417, 9.091, -9.329], [-4.54, 4.562, -9.301], [0.045, 0.099, -9.22], [-0.115, 4.34, -9.19], [-2.257, 9.018, -7.812], [-6.688, 9.005, -7.847], [2.246, 4.479, -7.837], [-2.33, 4.502, -7.777], [-2.25, 6.751, -6.324], [-2.25, 11.252, -6.324], [-6.75, 11.252, -6.324], [2.25, 6.751, -6.324], [0.0, 6.751, -4.631], [-4.5, 6.751, -4.631], [-4.5, 11.252, -4.631], [0.0, 2.25, -4.631], [0.0, 9.002, -2.94], [-4.5, 9.002, -2.94], [0.0, 0.0, -2.94], [0.0, 4.501, -2.94], [-2.25, 9.002, -1.47], [-6.75, 9.002, -1.47], [2.25, 4.501, -1.47], [-2.25, 4.501, -1.47], [-2.25, 6.751, 0.0], [-2.25, 11.252, 0.0], [-6.75, 11.252, 0.0], [2.25, 6.751, 0.0], [0.0, 6.751, 1.693], [-4.5, 6.751, 1.693], [-4.5, 11.252, 1.693], [0.0, 2.25, 1.693], [0.0, 9.002, 3.384], [-4.5, 9.002, 3.384], [0.0, 0.0, 3.384], [0.0, 4.501, 3.384], [-2.25, 9.002, 4.854], [-6.75, 9.002, 4.854], [2.25, 4.501, 4.854], [-2.25, 4.501, 4.854], [-2.25, 6.751, 6.324], [-2.25, 11.252, 6.324], [-6.75, 11.252, 6.324], [2.25, 6.751, 6.324], [0.008, 6.83, 8.162], [-4.538, 6.684, 8.111], [-4.502, 11.23, 8.075], [0.016, 2.254, 8.12], [1.174, 4.534, 9.296], [-4.742, 8.969, 9.751], [-8.66, 8.934, 9.766], [-0.506, 9.08, 9.97], [-2.244, 6.395, 10.248], [-1.243, 2.711, 10.917], [-6.73, 9.028, 11.516], [-2.667, 8.9, 11.532], [2.573, 4.472, 11.466], [-3.181, 4.398, 11.891], [-4.589, 11.098, 12.231], [-5.465, 6.585, 12.687], [0.178, 0.766, 13.514], [0.843, 6.276, 13.121], [-1.886, 7.834, 14.239], [-2.899, 5.117, 14.563], [-1.674, 2.483, 15.364], [-7.772, 7.241, 15.096], [-5.379, 5.558, 15.827], [-5.596, 9.465, 15.608], [4.369, 4.882, 17.093], [-2.381, 7.064, 17.22], [0.722, 4.265, 16.55], [-3.034, 3.603, 18.049], [-8.029, 6.226, 18.007], [-5.108, 6.154, 18.75], [-6.513, 11.061, 18.053], [-0.419, 5.673, 18.96], [-6.244, 5.716, 21.748], [-6.297, 8.794, 20.064], [-9.666, 6.811, 23.214], [1.459, 3.721, 20.315], [-4.001, 2.063, 21.752], [-2.72, 6.413, 20.783]]}, "structure_relaxed_in_r2scan": {"lattice_angstrom": [[4.5, 4.501, 0.0], [-9.0, 9.002, 0.0], [-2.348, -2.6, 40.696]], "species": ["Se", "Se", "Se", "Cd", "Na", "Na", "Na", "Na", "Na", "Se", "Te", "Na", "Cd", "Se", "Cd", "Na", "Cd", "Na", "Na", "Te", "Te", "Te", "Te", "Cd", "Cd", "Cd", "Cd", "Se", "Se", "Se", "Se", "Cd", "Cd", "Cd", "Cd", "Te", "Te", "Te", "Te", "Cd", "Cd", "Cd", "Cd", "Se", "Se", "Se", "Se", "Cd", "Cd", "Cd", "Cd", "Te", "Te", "Te", "Te", "Cd", "Cd", "Cd", "Cd", "Se", "Se", "Se", "Se", "Cd", "Cd", "Cd", "Cd", "Te", "Te", "Te", "Te", "Cd", "Cd", "Cd", "Cd", "Na", "Na", "Se", "Se", "Se", "Se", "Na", "Na", "Na", "Na", "Cd", "Cd", "Te", "Te", "Cd", "Na", "Na", "Na", "Na", "Na", "Na", "Te", "Te", "Te", "Na", "Na", "Na", "Na", "Na", "Na"], "cartesian_positions_angstrom": [[-0.361, 2.511, -17.664], [-3.986, 5.915, -17.55], [-4.721, 10.966, -17.892], [-1.428, 6.97, -16.897], [2.235, 4.066, -17.532], [-2.201, 10.524, -16.608], [0.3, 1.9, -14.795], [-2.928, 3.243, -16.405], [-4.248, 7.271, -14.974], [-6.846, 8.494, -14.649], [2.08, 4.861, -14.541], [-4.952, 11.373, -14.96], [-0.73, 5.216, -14.727], [-1.866, 8.779, -14.315], [-2.272, 10.885, -12.832], [-2.51, 3.246, -12.748], [-2.061, 6.618, -12.659], [-6.744, 9.413, -11.915], [2.191, 4.419, -11.551], [-4.463, 11.306, -11.063], [-4.482, 6.772, -11.097], [-0.052, 2.235, -11.032], [0.016, 6.687, -10.771], [-4.403, 9.051, -9.326], [-4.546, 4.55, -9.294], [0.059, 0.072, -9.197], [-0.122, 4.363, -9.172], [-2.253, 9.015, -7.778], [-6.674, 9.002, -7.814], [2.25, 4.481, -7.809], [-2.333, 4.503, -7.742], [-2.25, 6.751, -6.324], [-2.25, 11.252, -6.324], [-6.75, 11.252, -6.324], [2.25, 6.751, -6.324], [0.0, 6.751, -4.631], [-4.5, 6.751, -4.631], [-4.5, 11.252, -4.631], [0.0, 2.25, -4.631], [0.0, 9.002, -2.94], [-4.5, 9.002, -2.94], [0.0, 0.0, -2.94], [0.0, 4.501, -2.94], [-2.25, 9.002, -1.47], [-6.75, 9.002, -1.47], [2.25, 4.501, -1.47], [-2.25, 4.501, -1.47], [-2.25, 6.751, 0.0], [-2.25, 11.252, 0.0], [-6.75, 11.252, 0.0], [2.25, 6.751, 0.0], [0.0, 6.751, 1.693], [-4.5, 6.751, 1.693], [-4.5, 11.252, 1.693], [0.0, 2.25, 1.693], [0.0, 9.002, 3.384], [-4.5, 9.002, 3.384], [0.0, 0.0, 3.384], [0.0, 4.501, 3.384], [-2.25, 9.002, 4.854], [-6.75, 9.002, 4.854], [2.25, 4.501, 4.854], [-2.25, 4.501, 4.854], [-2.25, 6.751, 6.324], [-2.25, 11.252, 6.324], [-6.75, 11.252, 6.324], [2.25, 6.751, 6.324], [-0.016, 6.83, 8.132], [-4.539, 6.69, 8.082], [-4.502, 11.242, 8.033], [0.017, 2.264, 8.085], [1.199, 4.55, 9.305], [-4.719, 8.976, 9.745], [-8.701, 8.946, 9.765], [-0.53, 9.082, 9.966], [-2.194, 6.423, 10.414], [-1.3, 2.725, 10.888], [-6.735, 9.036, 11.457], [-2.71, 8.959, 11.514], [2.61, 4.486, 11.484], [-3.232, 4.369, 11.872], [-4.612, 11.122, 12.231], [-5.507, 6.594, 12.72], [0.209, 0.83, 13.512], [0.793, 6.279, 13.196], [-1.772, 7.779, 14.406], [-2.614, 5.129, 14.52], [-1.661, 2.404, 15.437], [-7.773, 7.356, 15.02], [-5.264, 5.527, 15.806], [-5.459, 9.379, 15.624], [4.46, 4.879, 17.098], [-2.544, 7.098, 17.329], [0.717, 4.239, 16.571], [-3.153, 3.589, 17.976], [-7.892, 6.206, 17.856], [-5.104, 6.122, 18.96], [-6.403, 11.047, 18.119], [-0.482, 5.64, 19.01], [-6.348, 5.75, 21.756], [-6.248, 8.791, 20.124], [-9.693, 6.844, 23.229], [1.456, 3.723, 20.314], [-3.927, 2.178, 21.677], [-2.736, 6.275, 20.931]]}}], "notes_on_the_results": {"notes": ["in cells 1, 2, 3 and 4 the two interfaces together are rich in the semiconductor's anions, as the search could choose among a face's endings and add atoms; a real contact with fewer to draw on could have another barrier", "in cells 1, 2, 3 and 4 none of the contact's atoms is clear of the semiconductor's, so the Fermi level is the reacted layer's, which needn't be a metal", "at electron barriers under 0.14 eV the Fermi level is inside r²SCAN's own conduction band, whose electrons may hold the barrier up", "in all of its cells the two crystals have mixed, so the interface isn't abrupt: the barrier there is that of the mixed layer found, and not of the contact's own crystal and face, and the interface energy includes the heat of that reaction, as far as this thin cell and short search let it go", "the search could add or remove atoms at the chemical potentials given, as if from a reservoir, and the interface energy includes what that gained; had the two crystals been their only source, with pure elements left over or the alloy's proportions shifted, the same cells would give −2.28 J/m², or less if those elements reacted in turn", "in cells 1, 2 and 4 the thin contact has sheared, changed its structure or lost its order, as most atoms in its middle have left its crystal's sites, and the interface energy includes what that gained", "along (001) this ordered alloy is a stack of pure planes, and the search tried only three of each face's four endings, so which parent compound's layer meets the contact, and a surplus of up to a plane, may come from that limit or from only a slight preference"]}, "run_times": ["structure search with the learned potential PET-MAD, 4 runs (56 to 110 atoms): 311 to 648 s each on 16 vCPUs (AMD EPYC).", "r²SCAN relaxation in our DFT code, 4 runs (56 to 110 atoms): 76 to 501 s each on 16 vCPUs (AMD EPYC, Intel Xeon).", "r²SCAN single point in our DFT code (110 atoms): 1,896 s on 16 vCPUs (AMD EPYC).", "r²SCAN single point in our DFT code, 3 runs (56 to 106 atoms): 74 to 279 s each on 16 vCPUs (AMD EPYC, Intel Xeon)."]}